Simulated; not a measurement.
{"series": "Exchange of EtCp in M(EtCp)2 with H2O, in the gas", "what_changes": "the central atom, M", "about": "These values are gathered from the members' own records, and the series may have further members that aren't given here. A pair of members is compared in the methods that have both. The methods disagree on it if two put it in opposite orders, each by more than any stated margin, and it's otherwise too close to tell if one is within that margin. Signs are counted likewise. A percentage is null where the mean size is within the margin. Agreement between methods doesn't show that they're right.", "quantities": [{"quantity": "the reaction's enthalpy at 298 K, in kJ/mol", "methods_and_checks": ["Single points, in Gaussian bases, on PBE0-D3(BJ) structures, with shared vibrational and spin–orbit terms. CCSD(T) is in a triple-zeta basis, with MP2's correction to quadruple zeta. A member may never have been made. The check that follows covers only the members that are marked as within it. On 30 measured exchange enthalpies (nearly all the mean, per ligand, of replacing all of a centre's halides, methyls or hydrides with HF or water), ωB97M-V is off by a mean of 5 kJ/mol (11%), and passes the marks that were set beforehand."], "members": [{"member": "Mg(EtCp)2", "ωB97M-V": 37.0, "PBE0-D3(BJ)": 43.6, "r²SCAN-D4": 38.6, "ωB97M(2)": 37.7, "CCSD(T)": 34.8}, {"member": "Mn(EtCp)2", "note": "Without the double hybrid the functionals' values of the reaction energy still span 46 kJ/mol, and no CCSD(T) decides between them. The methods disagree on the spin of Mn(EtCp)2: the sextet is lower in PBE0-D3(BJ). Every value is for the doublet. Its own record has more doubts.", "ωB97M-V": 45.2, "PBE0-D3(BJ)": 11.6, "r²SCAN-D4": 57.1, "ωB97M(2)": 153.5}, {"member": "Ru(EtCp)2", "ωB97M-V": 271.2, "PBE0-D3(BJ)": 269.7, "r²SCAN-D4": 250.9, "ωB97M(2)": 295.1, "CCSD(T)": 283.3}, {"member": "Co(EtCp)2", "note": "The reaction energy by ωB97M(2) lies 100 kJ/mol outside the range of ωB97M-V, PBE0-D3(BJ) and r²SCAN-D4. Either side may be wrong, as where one determinant describes a species badly. In ωB97M-V the quartet of Co(EtCp)2 is only 18 kJ/mol higher, which is too little to be sure of its spin. Its own record has more doubts.", "ωB97M-V": 96.5, "PBE0-D3(BJ)": 96.4, "r²SCAN-D4": 136.2, "ωB97M(2)": 236.1}, {"member": "Ni(EtCp)2", "ωB97M-V": 95.6, "PBE0-D3(BJ)": 94.6, "r²SCAN-D4": 97.9, "ωB97M(2)": 125.9}], "agreement": {"margin": 4.0, "all methods": {"on_each_member's_sign": {"agree": 5, "disagree": 0}, "on_each_pair's_order": {"agree": 7, "disagree": 2, "too_close_to_tell": 1}}, "PBE0-D3(BJ) against ωB97M-V": {"on_each_member's_sign": {"agree": 5, "disagree": 0}, "on_each_pair's_order": {"agree": 8, "disagree": 1, "too_close_to_tell": 1}, "mean_difference": -5.92, "mean_absolute_difference_as_percent_of_the_mean_size": 7.8, "mean_absolute_difference_in_changes_between_members_as_percent_of_their_mean_size": 15.7}, "r²SCAN-D4 against ωB97M-V": {"on_each_member's_sign": {"agree": 5, "disagree": 0}, "on_each_pair's_order": {"agree": 9, "disagree": 0, "too_close_to_tell": 1}, "mean_difference": 7.04, "mean_absolute_difference_as_percent_of_the_mean_size": 13.9, "mean_absolute_difference_in_changes_between_members_as_percent_of_their_mean_size": 25.1}, "ωB97M(2) against ωB97M-V": {"on_each_member's_sign": {"agree": 5, "disagree": 0}, "on_each_pair's_order": {"agree": 8, "disagree": 1, "too_close_to_tell": 1}, "mean_difference": 60.6, "mean_absolute_difference_as_percent_of_the_mean_size": 55.5, "mean_absolute_difference_in_changes_between_members_as_percent_of_their_mean_size": 69.7}, "CCSD(T) against ωB97M-V": {"on_each_member's_sign": {"agree": 2, "disagree": 0}, "on_each_pair's_order": {"agree": 1, "disagree": 0}, "mean_difference": 4.95, "mean_absolute_difference_as_percent_of_the_mean_size": 4.6, "mean_absolute_difference_in_changes_between_members_as_percent_of_their_mean_size": 6.1}}}, {"quantity": "the saddle point's enthalpy over the separate reactants at 298 K, in kJ/mol", "methods_and_checks": ["Single points, in Gaussian bases, on PBE0-D3(BJ) structures, with shared vibrational and spin–orbit terms. CCSD(T) is in a triple-zeta basis, with MP2's correction to quadruple zeta. A member may never have been made. The check that follows covers only the members that are marked as within it. A check on 9 measured activation energies (of β-hydride elimination from alkyls of B, Al and Ga, and of the decay of SiH4, Si2H6 and GeH4) missed its marks, as only 5 gave a saddle in PBE0. With ωB97M-V added for such saddles, 9 of the same cases give one, and ωB97M-V is off by a mean of 10 kJ/mol (6.3%), and most on Si2H6, whose saddle lies under its products. Its changes between like molecules are 83% off, and too few are clear for a verdict. Any complex of the two reactants isn't calculated here. Where a Lewis acid meets a base such as NH3 or H2O, the barrier from their complex can be higher by 100 kJ/mol or more."], "members": [{"member": "Mg(EtCp)2", "note": "In enthalpy the saddle lies below the separate products, so parting those takes more than this barrier.", "ωB97M-V": 15.4, "PBE0-D3(BJ)": 9.6, "r²SCAN-D4": -1.7, "ωB97M(2)": 18.1, "CCSD(T)": 18.8}, {"member": "Mn(EtCp)2", "note": "The saddle is a doublet, and leads to products of that spin or to their complex. Reaching the sextet product needs a change of spin, and a saddle in that spin may lie lower. Without the double hybrid the functionals' values of the reaction energy still span 46 kJ/mol, and no CCSD(T) decides between them. The methods disagree on the spin of Mn(EtCp)2: the sextet is lower in PBE0-D3(BJ). Every value is for the doublet. Its own record has more doubts.", "ωB97M-V": 155.2, "PBE0-D3(BJ)": 144.8, "r²SCAN-D4": 124.0, "ωB97M(2)": 183.1}, {"member": "Ru(EtCp)2", "note": "In enthalpy the saddle lies below the separate products, so parting those takes more than this barrier.", "ωB97M-V": 210.7, "PBE0-D3(BJ)": 195.8, "r²SCAN-D4": 167.2, "ωB97M(2)": 212.2, "CCSD(T)": 212.2}, {"member": "Co(EtCp)2", "note": "The saddle is a doublet, and leads to products of that spin or to their complex. Reaching the quartet product needs a change of spin, and a saddle in that spin may lie lower. The reaction energy by ωB97M(2) lies 100 kJ/mol outside the range of ωB97M-V, PBE0-D3(BJ) and r²SCAN-D4. Either side may be wrong, as where one determinant describes a species badly. In ωB97M-V the quartet of Co(EtCp)2 is only 18 kJ/mol higher, which is too little to be sure of its spin. Its own record has more doubts.", "ωB97M-V": 115.6, "PBE0-D3(BJ)": 104.0, "r²SCAN-D4": 94.0, "ωB97M(2)": 161.9}, {"member": "Ni(EtCp)2", "note": "In enthalpy the saddle lies below the separate products, so parting those takes more than this barrier.", "ωB97M-V": 94.2, "PBE0-D3(BJ)": 84.7, "r²SCAN-D4": 79.3, "ωB97M(2)": 128.2}], "agreement": {"margin": 4.0, "all methods": {"on_each_member's_sign": {"agree": 4, "disagree": 0, "too_close_to_tell": 1}, "on_each_pair's_order": {"agree": 10, "disagree": 0}}, "PBE0-D3(BJ) against ωB97M-V": {"on_each_member's_sign": {"agree": 5, "disagree": 0}, "on_each_pair's_order": {"agree": 10, "disagree": 0}, "mean_difference": -10.4, "mean_absolute_difference_as_percent_of_the_mean_size": 8.8, "mean_absolute_difference_in_changes_between_members_as_percent_of_their_mean_size": 4.5}, "r²SCAN-D4 against ωB97M-V": {"on_each_member's_sign": {"agree": 4, "disagree": 0, "too_close_to_tell": 1}, "on_each_pair's_order": {"agree": 10, "disagree": 0}, "mean_difference": -25.7, "mean_absolute_difference_as_percent_of_the_mean_size": 21.7, "mean_absolute_difference_in_changes_between_members_as_percent_of_their_mean_size": 15.8}, "ωB97M(2) against ωB97M-V": {"on_each_member's_sign": {"agree": 5, "disagree": 0}, "on_each_pair's_order": {"agree": 10, "disagree": 0}, "mean_difference": 22.5, "mean_absolute_difference_as_percent_of_the_mean_size": 19.0, "mean_absolute_difference_in_changes_between_members_as_percent_of_their_mean_size": 26.8}, "CCSD(T) against ωB97M-V": {"on_each_member's_sign": {"agree": 2, "disagree": 0}, "on_each_pair's_order": {"agree": 1, "disagree": 0}, "mean_difference": 2.45, "mean_absolute_difference_as_percent_of_the_mean_size": 2.2, "mean_absolute_difference_in_changes_between_members_as_percent_of_their_mean_size": 1.0}}}]}